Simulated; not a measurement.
{"formula": "CrTeSe4", "space_group": "C2/m", "property": "plasma frequency and Fermi velocity", "method": {"name": "r²SCAN+rVV10", "program": "The DFT code and BoltzTraP2 26.3.1", "known_error": "In our tests on 28 metals, its plasma frequencies missed the measured ones by 13% in the median and were mostly too high, most of all in the magnets Fe and FeSn, at 1.7 and 2.6 times the measured."}, "notes": ["BoltzTraP2 interpolated the bands from 522 irreducible k-points. The sums over the Fermi surface are at 300 K, without spin–orbit coupling. The plasma frequency is Drude's, unscreened. All electrons are taken to have one mean free path λ, which isn't calculated. Correlations that make electrons heavier are left out.", "These are the figures of the magnetic order that is given, and can change much with that order.", "The remaining notes are on the crystal's structure and ground state.", "r²SCAN+rVV10 can give a metal moments that are too large, or that the real one lacks, and can choose the wrong order."], "caution": "Some of these results are doubtful; see the notes after them.", "values": {"plasma_frequency_eV": 0.51, "rms_fermi_velocity_1e5_m_per_s": 1.39, "resistivity_times_mean_free_path_1e-16_ohm_m2": 298, "lowest_plasma_frequency_eV": 0.39, "highest_plasma_frequency_eV": 0.65, "resistivity_times_mean_free_path_along_best_axis_1e-16_ohm_m2": 210, "resistivity_times_mean_free_path_along_worst_axis_1e-16_ohm_m2": 513}, "structure": {"cell": {"a": 13.38, "b": 3.734, "c": 6.553, "beta": 117.47}, "sites": [["Cr", "2a", 0, 0, 0], ["Te", "2d", 0, 0.5, 0.5], ["Se", "4i", 0.1307, 0, 0.8179], ["Se", "4i", 0.38, 0, 0.7372]], "relaxed_in": "r²SCAN+rVV10", "starting_structure": "a calculated one from the Alexandria database"}, "ground_state": {"method": "r²SCAN+rVV10", "program": "dft", "energy_above_hull_meV_per_atom": 19, "magnetic_order": "antiferromagnetic", "kind_of_order_is_decided_in_this_method": false}, "notes_on_the_results": {"notes": ["The plasma frequency is 0.65 eV at 9° from the normal to the bc plane, 0.47 at 9° from c and 0.39 along b, with a root mean square of 0.51. On their own k-mesh, these sums have 0.13 states per eV and atom at the Fermi level.", "The resistivity times λ is 210 × 10⁻¹⁶ Ω m² at 5° from the normal to the bc plane, 298 at 5° from c and 513 along b, with a harmonic mean of 298.", "In this method it has few carriers, whose number rests on a slight overlap of the bands, so these figures are only rough.", "The remaining notes are on the crystal's structure and ground state.", "Another structure of this formula, one from Alexandria in space group P2/m, lies 5 meV per atom below the crystal.", "The magnetic order is undecided, since the lowest states are too close to rank with confidence.", "The ground state's bands, in r²SCAN+rVV10, touch or overlap only slightly, and that functional can close a real gap."]}, "run_times": {"this_property": ["r²SCAN+rVV10 single point with band energies, 5 runs (12 atoms, 324 k-points, spin-polarised): from 37 s (bands at 189 k-points) to 54 s (bands at 320 k-points) on 16 vCPUs (AMD EPYC), summing to 4.1 min.", "BoltzTraP2, band interpolation and Boltzmann transport, 3 runs (12 atoms, 8 bands): from 4 s (80 irreducible k-points) to 5 s (522 irreducible k-points) on 4 vCPUs (AMD EPYC), summing to 13 s.", "Together these used 66 vCPU-minutes."]}}